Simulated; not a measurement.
{"formula": "ScTi2AlC", "space_group": "P4/mmm", "property": "electric field gradients and quadrupole couplings", "method": {"name": "r²SCAN", "program": "dft", "known_error": "In our tests on 74 crystals, 83 quadrupole couplings of various elements lay typically 10% from the measured ones, and within 25% four times in five, though small ones can be far off."}, "notes": ["The gradients are for atoms at rest. Vzz is the tensor's principal value of largest size. A coupling is the size of eQVzz/h, for the isotope's tabulated quadrupole moment Q (Stone, IAEA, INDC(NDS)-0833, 2021)."], "caution": "Some of these results are doubtful; see the notes after them.", "structure": {"cell": {"a": 4.209, "c": 4.405}, "sites": [["Sc", "1a", 0, 0, 0], ["Ti", "2e", 0, 0.5, 0.5], ["Al", "1c", 0.5, 0.5, 0], ["C", "1b", 0, 0, 0.5]], "relaxed_in": "r²SCAN", "starting_structure": "a calculated one from the Alexandria database"}, "values": {"sites": {"Sc": {"Vzz_1e21_V_per_m2": -8.75, "asymmetry": 0.0, "isotope": "45Sc", "quadrupole_coupling_size_MHz": 46.5, "highest_NQR_line_MHz": 9.97}, "Ti": {"Vzz_1e21_V_per_m2": -13.1, "asymmetry": 0.19, "isotope": "49Ti", "quadrupole_coupling_size_MHz": 78.0, "highest_NQR_line_MHz": 16.7}, "Al": {"Vzz_1e21_V_per_m2": 0.4, "asymmetry": 0.0, "Vzz_axis": "along c", "isotope": "27Al", "quadrupole_coupling_size_MHz": 1.41, "highest_NQR_line_MHz": 0.424}, "C": {"Vzz_1e21_V_per_m2": 0.61, "asymmetry": 0.0}}}, "ground_state": {"method": "r²SCAN", "program": "dft", "energy_above_hull_meV_per_atom": 39, "magnetic_order": "none"}, "notes_on_the_results": {"notes": ["By Löwdin's projections, Al's p orbital along the axis of Vzz holds 0.93 electrons, and the two across it 0.94 each on average. These counts move charge from anions to cations, so they compare only between sites with like neighbours, and to about 0.03 electron. In our tests an imbalance of under 0.2 electron followed the gradient poorly.", "At Sc, Ti and C, a coarser mesh of k-points may change the gradient by up to a quarter, or by 0.04 × 10²¹ V/m² where it is small."]}, "run_times": {"this_property": ["r²SCAN single point with electric field gradients, 2 runs (5 atoms): 13 s (2,420 k-points) and 22 s (5,096 k-points) on 4 vCPUs (AMD EPYC).", "r²SCAN single point (5 atoms, 1,134 k-points): 10 s on 4 vCPUs (AMD EPYC).", "Together these used 3.0 vCPU-minutes."]}}